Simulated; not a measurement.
{"series": "P adatoms on metals' fcc (110) faces", "what_changes": "the substrate's metal", "about": "These values are gathered from the members' own records, and the series may have further members that aren't given here. A pair of members is compared in the methods that have both. The methods disagree on it if two put it in opposite orders, each by more than any stated margin, and it's otherwise too close to tell if one is within that margin. Signs are counted likewise. A percentage is null where the mean size is within the margin. Agreement between methods doesn't show that they're right.", "quantities": [{"quantity": "barrier for hopping, in the easiest direction, in eV", "methods_and_checks": ["Plane-wave PAW in the DFT code. Sites and paths were searched on a learned potential that was corrected to each member's first method, and were converged in every semilocal one, while any hybrid's values are single points. A barrier for hopping is the highest saddle on the lowest route that was found from the adatom's lowest site to a copy of it, less that site's energy. On flat faces, mostly of metals, r²SCAN+rVV10's barriers have a median error of 26% against 87 measurements, which misses our mark of 20%."], "members": [{"member": "Al(110)", "r²SCAN+rVV10": 0.672, "PBEsol": 0.743, "RPBE": 0.554}, {"member": "Cu(110)", "r²SCAN+rVV10": 0.42, "PBEsol": 0.414, "RPBE": 0.391}, {"member": "Rh(110)", "note": "Its own record lists a doubt.", "PBEsol": 0.322, "r²SCAN+rVV10": 0.27, "RPBE": 0.254}, {"member": "Ag(110)", "r²SCAN+rVV10": 0.381, "PBEsol": 0.389, "RPBE": 0.325}, {"member": "Ir(110)", "note": "Its own record lists a doubt.", "PBEsol": 0.439, "r²SCAN+rVV10": 0.415, "RPBE": 0.364}], "agreement": {"margin": 0.02, "all methods": {"on_each_member's_sign": {"agree": 5, "disagree": 0}, "on_each_pair's_order": {"agree": 9, "disagree": 1}}, "PBEsol against r²SCAN+rVV10": {"on_each_member's_sign": {"agree": 5, "disagree": 0}, "on_each_pair's_order": {"agree": 9, "disagree": 0, "too_close_to_tell": 1}, "mean_difference": 0.0298, "mean_absolute_difference_as_percent_of_the_mean_size": 7.5, "mean_absolute_difference_in_changes_between_members_as_percent_of_their_mean_size": 23.5}, "RPBE against r²SCAN+rVV10": {"on_each_member's_sign": {"agree": 5, "disagree": 0}, "on_each_pair's_order": {"agree": 9, "disagree": 0, "too_close_to_tell": 1}, "mean_difference": -0.054, "mean_absolute_difference_as_percent_of_the_mean_size": 12.5, "mean_absolute_difference_in_changes_between_members_as_percent_of_their_mean_size": 27.4}}}, {"quantity": "adsorption energy, in eV", "methods_and_checks": ["Plane-wave PAW in the DFT code. Sites and paths were searched on a learned potential that was corrected to each member's first method, and were converged in every semilocal one, while any hybrid's values are single points. An adsorption energy is from the clean slab and the free atom, and is negative where the atom binds. Against 26 measured adsorption energies of metal atoms, nearly all on metals, r²SCAN+rVV10's median error is 26% (0.53 eV; always guessing the measured median gives 15%), and it binds too strongly in 21. That misses our mark of 10%."], "members": [{"member": "Al(110)", "r²SCAN+rVV10": -4.615, "PBEsol": -5.01, "RPBE": -4.201}, {"member": "Cu(110)", "r²SCAN+rVV10": -4.956, "PBEsol": -5.251, "RPBE": -4.205}, {"member": "Rh(110)", "note": "Its own record lists a doubt.", "PBEsol": -6.633, "r²SCAN+rVV10": -6.139, "RPBE": -5.48}, {"member": "Ag(110)", "r²SCAN+rVV10": -3.776, "PBEsol": -4.166, "RPBE": -3.087}, {"member": "Ir(110)", "note": "Its own record lists a doubt.", "PBEsol": -6.567, "r²SCAN+rVV10": -6.181, "RPBE": -5.42}], "agreement": {"margin": 0.02, "all methods": {"on_each_member's_sign": {"agree": 5, "disagree": 0}, "on_each_pair's_order": {"agree": 8, "disagree": 1, "too_close_to_tell": 1}}, "PBEsol against r²SCAN+rVV10": {"on_each_member's_sign": {"agree": 5, "disagree": 0}, "on_each_pair's_order": {"agree": 9, "disagree": 1}, "mean_difference": -0.392, "mean_absolute_difference_as_percent_of_the_mean_size": 7.6, "mean_absolute_difference_in_changes_between_members_as_percent_of_their_mean_size": 6.4}, "RPBE against r²SCAN+rVV10": {"on_each_member's_sign": {"agree": 5, "disagree": 0}, "on_each_pair's_order": {"agree": 8, "disagree": 1, "too_close_to_tell": 1}, "mean_difference": 0.655, "mean_absolute_difference_as_percent_of_the_mean_size": 12.8, "mean_absolute_difference_in_changes_between_members_as_percent_of_their_mean_size": 12.4}}}, {"quantity": "barrier for hopping, in any other direction, in eV", "methods_and_checks": ["Plane-wave PAW in the DFT code. Sites and paths were searched on a learned potential that was corrected to each member's first method, and were converged in every semilocal one, while any hybrid's values are single points. A barrier for hopping is the highest saddle on the lowest route that was found from the adatom's lowest site to a copy of it, less that site's energy. On flat faces, mostly of metals, r²SCAN+rVV10's barriers have a median error of 26% against 87 measurements, which misses our mark of 20%."], "members": [{"member": "Cu(110)", "r²SCAN+rVV10": 1.684, "PBEsol": 1.696, "RPBE": 1.423}, {"member": "Rh(110)", "note": "Its own record lists a doubt.", "PBEsol": 1.265, "r²SCAN+rVV10": 1.139, "RPBE": 0.999}, {"member": "Ag(110)", "r²SCAN+rVV10": 1.354, "PBEsol": 1.37, "RPBE": 1.1}, {"member": "Ir(110)", "note": "Its own record lists a doubt.", "PBEsol": 0.863, "r²SCAN+rVV10": 0.748, "RPBE": 0.623}], "agreement": {"margin": 0.02, "all methods": {"on_each_member's_sign": {"agree": 4, "disagree": 0}, "on_each_pair's_order": {"agree": 6, "disagree": 0}}, "PBEsol against r²SCAN+rVV10": {"on_each_member's_sign": {"agree": 4, "disagree": 0}, "on_each_pair's_order": {"agree": 6, "disagree": 0}, "mean_difference": 0.0672, "mean_absolute_difference_as_percent_of_the_mean_size": 5.5, "mean_absolute_difference_in_changes_between_members_as_percent_of_their_mean_size": 14.6}, "RPBE against r²SCAN+rVV10": {"on_each_member's_sign": {"agree": 4, "disagree": 0}, "on_each_pair's_order": {"agree": 6, "disagree": 0}, "mean_difference": -0.195, "mean_absolute_difference_as_percent_of_the_mean_size": 15.8, "mean_absolute_difference_in_changes_between_members_as_percent_of_their_mean_size": 17.3}}}]}